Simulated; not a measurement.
{"formula": "Na3SbS4", "space_group": "I-43m", "property": "orbital make-up of the electronic states", "method": {"name": "r²SCAN, with Löwdin's projections of the states", "program": "our DFT code", "known_error": "In our tests on 61 crystals, our DFT code and VASP agreed within 0.05 eV on a centre and 1 point on a share nine times in ten, but another choice of orbitals often changes a share by 10 to 60% of itself, and typically moves a centre by 0.1 eV, or by 0.3 for an early metal's d and 0.7 for a metal's p."}, "notes": ["Our DFT code projects the states on free atoms' orbitals, made orthogonal by Löwdin's method, and our own script averages over energy, so counts and shares are approximate.", "A shell's centre is the mean energy of the middle 80% of its filled states, over all its element's atoms, and its marks are the means around their 10% and 90% points. Its count includes its share of the bonds, so a formally empty shell has one too.", "Energies are from the valence-band top, and states are counted down to −17 eV. A shell may have gaps between its marks, so its centre is a mean and needn't be a level. Weight in a distant band can pull a mark far out, and the centre too.", "The shares of the highest filled and the lowest empty state are means over any states that are degenerate with them. Those within 0.3 eV can differ, since a flatter band nearby can outweigh that state.", "The rest of the states lies in shells that aren't named, such as most elements' outer s, or in no orbital, as between the atoms. Most metals' empty p shells aren't projected on, so their neighbours' counts and shares take in part of that weight.", "These states are calculated without spin–orbit coupling, which would split Sb 5p.", "The remaining notes are on the crystal's structure and ground state.", "The gap in r²SCAN is typically 20 to 30% too narrow, by our tests."], "structure": {"cell": {"a": 7.177}, "sites": [["Na", "6b", 0, 0.5, 0.5], ["Sb", "2a", 0, 0, 0], ["S", "8c", 0.1887, 0.1887, 0.1887]], "relaxed_in": "r²SCAN", "starting_structure": "a calculated one from the Materials Project"}, "values": {"filled_shells": {"Sb 5s": {"electrons_per_atom": 1.3, "centre_eV": -10.38, "lower_mark_eV": -13.7, "upper_mark_eV": -7.3}, "Sb 5p": {"electrons_per_atom": 2.5, "centre_eV": null, "lower_mark_eV": null, "upper_mark_eV": -2.9}, "S 3p": {"electrons_per_atom": 4.9, "centre_eV": -1.63, "lower_mark_eV": -4.2, "upper_mark_eV": -0.4}}, "shares_within_0.3_eV_of_the_valence_band_top_percent": {"S 3p": 98, "the rest": 1}, "shares_within_0.3_eV_of_the_conduction_band_bottom_percent": {"S 3p": 60, "Sb 5s": 29, "Sb 5p": 1, "the rest": 10}, "shares_of_the_highest_filled_state_percent": {"S 3p": 99, "the rest": 1}, "shares_of_the_lowest_empty_state_percent": {"S 3p": 55, "Sb 5s": 34, "the rest": 10}}, "ground_state": {"method": "r²SCAN", "program": "our DFT code", "energy_above_hull_meV_per_atom": 5, "magnetic_order": "none"}, "notes_on_the_results": {"notes": ["Part of Sb 5p lies far down, among the s bands, which pull its lower mark down to −11.9 eV, and can pull its centre too, which comes out at −5.84 eV, so neither is given as a value.", "The remaining notes are on the crystal's structure and ground state.", "The crystal lies 5 meV per atom above another structure of this formula, a measured one (COD 4518779) in space group P-42_1c."]}, "run_times": {"this_property": ["Our DFT code, r²SCAN single point with density of states (8 atoms, 5×5×5 k-mesh, 11×11×11 k-mesh for the density of states): 9 s on 16 vCPUs (Intel Xeon)."]}}